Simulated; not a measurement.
{"formula": "C14H14MnN2O5S2", "space_group": "C2/c", "property": "phonon spectrum", "method": {"name": "harmonic phonons by finite displacements in r²SCAN+rVV10", "program": "The DFT code for the forces and phonopy 4.13 for the interpolation, with our own scripts for the force constants and sums", "known_error": "In our tests of r²SCAN on magnetic insulators, mostly with a U, the highest optical frequency at Γ, without any longitudinal shift, was typically 1% from the measured one and at worst 35% (17 crystals), and the entropy, which lacks the spins' part, up to 22% too low (4)."}, "notes": ["The force constants are from frozen waves at 6 distinct wavevectors, on a superlattice that is at least 12 Å across.", "The LO–TO splitting is from Born charges and ε∞ found by perturbation theory with PBEsol+U, on the crystal as relaxed in PBEsol+U, with a U of 3.9 eV on Mn, so the longitudinal modes and the highest frequency are less sure than the rest.", "The optical frequencies at Γ are without the shift of the longitudinal modes.", "The sums over the modes are given whether or not the crystal survives to each temperature, and leave out anharmonicity, thermal expansion and the spins' part.", "An instability between the calculated wavevectors could be missed, as could a weak one to a uniform strain.", "The Debye temperature is that of a Debye spectrum with the same mean frequency, and can lie far from the usual one, which rests on the sound waves.", "The dispersion's lines are in the reciprocal axes of the conventional cell, and run from Γ up to the wave that doubles the primitive cell. A point with * is interpolated, which is least sure for the lowest branches, and can make a real mode imaginary. At ζ = 0 the longitudinal modes have their shift for that direction. Only the lowest and the highest modes are listed, and … stands for the rest.", "Wavevectors q are in the reciprocal axes of the conventional cell.", "The remaining notes are on the crystal's structure and ground state.", "Without a U, the gap in r²SCAN+rVV10 of a compound with moments on an open d shell can be several times too narrow.", "r²SCAN+rVV10 can choose the wrong magnetic order, or give one to a crystal that really has none."], "caution": "Some of these results are doubtful; see the notes after them.", "values": {"has_imaginary_modes": null, "highest_frequency_cm-1": 3546, "optical_frequencies_at_gamma_cm-1": [42, 44, 51, 53, 58, 66, 77, 82, 83, 87, 87, 89, 90, 95, 99, 99, 105, 106, 107, 112, 128, 129, 129, 134, 135, 136, 145, 146, 147, 149, 151, 164, 168, 172, 173, 174, 178, 181, 183, 198, 202, 206, 208, 214, 214, 221, 230, 244, 247, 247, 249, 279, 281, 282, 285, 342, 343, 347, 350, 358, 360, 402, 404, 408, 410, 438, 439, 441, 442, 469, 470, 473, 474, 498, 500, 502, 503, 535, 536, 586, 587, 588, 590, 651, 651, 672, 673, 674, 674, 707, 709, 709, 711, 713, 720, 731, 732, 740, 741, 743, 744, 745, 746, 794, 794, 794, 795, 813, 816, 818, 821, 866, 868, 871, 873, 911, 911, 914, 915, 941, 943, 944, 946, 972, 972, 974, 974, 996, 996, 997, 997, 1023, 1024, 1024, 1024, 1089, 1089, 1090, 1090, 1118, 1120, 1120, 1121, 1132, 1132, 1134, 1135, 1183, 1184, 1187, 1187, 1248, 1250, 1250, 1251, 1252, 1253, 1253, 1254, 1302, 1303, 1305, 1306, 1347, 1347, 1347, 1348, 1410, 1410, 1415, 1417, 1427, 1429, 1430, 1435, 1443, 1443, 1444, 1445, 1501, 1502, 1502, 1503, 1549, 1549, 1550, 1550, 1580, 1581, 1582, 1582, 1617, 1618, 1619, 1622, 1672, 1673, 3006, 3006, 3009, 3011, 3078, 3078, 3078, 3078, 3165, 3165, 3165, 3165, 3176, 3176, 3176, 3177, 3189, 3189, 3192, 3192, 3203, 3203, 3203, 3203, 3510, 3510, 3536, 3541], "highest_longitudinal_frequency_at_gamma_cm-1": 3546, "frequencies_at_zone_boundary_cm-1": {"q = (0, 0, 1/2)": [21, 21, 31, 31, 36, 36, 58, 58, 72, 72, 82, 82, 89, 89, 90, 90, 94, 94, 102, 102, 106, 106, 120, 120, 128, 128, 135, 135, 144, 144, 147, 147, 150, 150, 167, 167, 172, 172, 176, 176, 182, 182, 201, 201, 208, 208, 214, 214, 230, 230, 245, 245, 249, 249, 280, 280, 286, 286, 342, 342, 349, 349, 359, 359, 403, 403, 409, 409, 438, 438, 442, 442, 470, 470, 473, 473, 500, 500, 502, 502, 536, 536, 587, 587, 589, 589, 651, 651, 672, 672, 674, 674, 709, 709, 710, 710, 719, 719, 731, 731, 741, 741, 744, 744, 746, 746, 794, 794, 795, 795, 816, 816, 820, 820, 867, 867, 872, 872, 911, 911, 914, 914, 942, 942, 945, 945, 972, 972, 974, 974, 996, 996, 997, 997, 1023, 1023, 1025, 1025, 1089, 1089, 1090, 1090, 1119, 1119, 1121, 1121, 1132, 1132, 1135, 1135, 1184, 1184, 1187, 1187, 1249, 1249, 1251, 1251, 1252, 1252, 1254, 1254, 1302, 1302, 1305, 1305, 1347, 1347, 1348, 1348, 1410, 1410, 1417, 1417, 1430, 1430, 1435, 1435, 1443, 1443, 1445, 1445, 1501, 1501, 1503, 1503, 1549, 1549, 1550, 1550, 1581, 1581, 1583, 1583, 1618, 1618, 1622, 1622, 1672, 1672, 3006, 3006, 3011, 3011, 3078, 3078, 3078, 3078, 3165, 3165, 3165, 3165, 3176, 3176, 3176, 3176, 3189, 3189, 3192, 3192, 3203, 3203, 3203, 3203, 3510, 3510, 3541, 3541], "q = (1, 0, 1/2)": [25, 25, 41, 41, 51, 51, 57, 57, 61, 61, 76, 76, 84, 84, 94, 94, 97, 97, 109, 109, 114, 114, 120, 120, 122, 122, 125, 125, 142, 142, 145, 145, 150, 150, 156, 156, 163, 163, 184, 184, 187, 187, 204, 204, 216, 216, 218, 218, 225, 225, 242, 242, 253, 253, 275, 275, 284, 284, 343, 343, 352, 352, 359, 359, 403, 403, 409, 409, 439, 439, 442, 442, 469, 469, 472, 472, 501, 501, 502, 502, 536, 536, 586, 586, 589, 589, 651, 651, 672, 672, 674, 674, 708, 708, 710, 710, 722, 722, 733, 733, 743, 743, 743, 743, 744, 744, 794, 794, 795, 795, 815, 815, 819, 819, 867, 867, 872, 872, 911, 911, 915, 915, 942, 942, 946, 946, 971, 971, 974, 974, 996, 996, 997, 997, 1024, 1024, 1025, 1025, 1089, 1089, 1090, 1090, 1120, 1120, 1121, 1121, 1131, 1131, 1137, 1137, 1183, 1183, 1187, 1187, 1249, 1249, 1251, 1251, 1252, 1252, 1254, 1254, 1302, 1302, 1305, 1305, 1347, 1347, 1348, 1348, 1410, 1410, 1416, 1416, 1428, 1428, 1437, 1437, 1443, 1443, 1444, 1444, 1501, 1501, 1505, 1505, 1549, 1549, 1550, 1550, 1581, 1581, 1582, 1582, 1616, 1616, 1625, 1625, 1672, 1672, 3006, 3006, 3010, 3010, 3078, 3078, 3078, 3078, 3165, 3165, 3165, 3165, 3176, 3176, 3176, 3176, 3189, 3189, 3192, 3192, 3203, 3203, 3203, 3203, 3511, 3511, 3538, 3538], "q = (1, 0, 0)": [30, 33, 35, 37, 49, 52, 56, 56, 59, 64, 74, 78, 80, 81, 94, 96, 102, 104, 105, 108, 114, 115, 118, 120, 122, 122, 126, 128, 138, 142, 144, 147, 149, 151, 152, 159, 161, 168, 183, 184, 185, 190, 202, 206, 212, 216, 220, 221, 223, 227, 241, 242, 251, 255, 275, 276, 282, 285, 342, 344, 351, 354, 359, 359, 403, 404, 409, 410, 438, 439, 442, 442, 469, 469, 472, 472, 500, 502, 502, 503, 535, 536, 586, 587, 588, 589, 651, 653, 672, 673, 674, 674, 707, 708, 710, 712, 718, 726, 732, 734, 742, 742, 744, 744, 744, 744, 794, 794, 794, 795, 814, 815, 817, 820, 866, 868, 872, 873, 911, 911, 915, 915, 941, 944, 944, 946, 971, 972, 974, 974, 996, 996, 997, 998, 1024, 1024, 1024, 1026, 1089, 1089, 1090, 1090, 1120, 1120, 1121, 1121, 1130, 1132, 1136, 1137, 1183, 1183, 1187, 1187, 1249, 1249, 1250, 1251, 1252, 1253, 1253, 1254, 1302, 1302, 1305, 1305, 1347, 1347, 1348, 1348, 1410, 1410, 1416, 1417, 1427, 1431, 1432, 1439, 1443, 1444, 1444, 1445, 1501, 1502, 1504, 1505, 1549, 1549, 1550, 1550, 1581, 1581, 1582, 1582, 1616, 1617, 1624, 1626, 1672, 1673, 3006, 3006, 3010, 3011, 3078, 3078, 3078, 3078, 3165, 3165, 3165, 3165, 3176, 3176, 3176, 3177, 3189, 3189, 3192, 3192, 3203, 3203, 3203, 3203, 3511, 3511, 3536, 3538], "q = (1/2, 1/2, 0)": [36, 37, 45, 45, 63, 64, 65, 74, 76, 80, 82, 87, 88, 89, 94, 94, 99, 102, 102, 107, 110, 111, 116, 117, 118, 122, 125, 131, 137, 138, 140, 142, 146, 153, 156, 157, 167, 168, 171, 172, 183, 184, 200, 204, 207, 208, 217, 219, 231, 232, 244, 246, 249, 249, 281, 281, 284, 286, 352, 352, 354, 354, 358, 359, 396, 396, 402, 402, 438, 439, 442, 443, 469, 470, 471, 473, 504, 505, 506, 506, 544, 548, 587, 588, 588, 588, 653, 654, 673, 673, 678, 678, 706, 707, 708, 710, 726, 728, 730, 731, 731, 733, 745, 745, 746, 747, 794, 794, 795, 795, 824, 824, 827, 827, 855, 855, 864, 865, 909, 909, 916, 916, 942, 943, 944, 946, 980, 980, 982, 982, 991, 991, 992, 993, 1020, 1021, 1021, 1021, 1080, 1080, 1081, 1081, 1121, 1122, 1127, 1128, 1132, 1134, 1135, 1136, 1182, 1183, 1188, 1188, 1237, 1237, 1239, 1239, 1253, 1254, 1254, 1256, 1305, 1305, 1305, 1306, 1352, 1352, 1352, 1353, 1412, 1412, 1413, 1416, 1427, 1429, 1430, 1434, 1449, 1449, 1449, 1449, 1497, 1497, 1498, 1498, 1550, 1550, 1551, 1552, 1580, 1582, 1601, 1603, 1613, 1616, 1617, 1620, 1666, 1667, 3006, 3006, 3009, 3009, 3078, 3078, 3078, 3078, 3165, 3165, 3165, 3165, 3176, 3176, 3176, 3176, 3189, 3189, 3192, 3192, 3203, 3203, 3203, 3203, 3516, 3518, 3536, 3536], "q = (1/2, 1/2, 1/2)": [37, 40, 43, 46, 61, 63, 66, 73, 74, 82, 83, 86, 89, 90, 92, 96, 99, 102, 104, 106, 108, 110, 113, 118, 121, 122, 125, 131, 136, 137, 140, 141, 150, 150, 152, 160, 165, 169, 170, 173, 182, 184, 199, 205, 208, 210, 212, 223, 228, 233, 244, 246, 249, 250, 281, 281, 285, 286, 352, 352, 354, 354, 358, 359, 396, 396, 402, 402, 438, 439, 442, 442, 469, 470, 471, 473, 504, 506, 506, 507, 546, 546, 587, 587, 588, 588, 653, 653, 673, 674, 678, 679, 706, 707, 709, 710, 726, 727, 731, 731, 731, 732, 745, 746, 746, 747, 794, 795, 795, 795, 824, 824, 827, 827, 855, 856, 863, 865, 909, 909, 916, 916, 942, 942, 945, 945, 980, 980, 982, 982, 991, 991, 992, 993, 1020, 1020, 1021, 1021, 1080, 1080, 1081, 1081, 1121, 1122, 1127, 1128, 1132, 1134, 1135, 1136, 1182, 1183, 1188, 1188, 1237, 1237, 1239, 1239, 1253, 1254, 1254, 1256, 1305, 1305, 1305, 1306, 1352, 1352, 1352, 1353, 1412, 1412, 1414, 1415, 1427, 1428, 1430, 1434, 1449, 1449, 1449, 1449, 1497, 1497, 1498, 1498, 1550, 1551, 1551, 1552, 1581, 1581, 1601, 1603, 1613, 1616, 1618, 1619, 1666, 1667, 3006, 3006, 3009, 3009, 3078, 3078, 3078, 3078, 3165, 3165, 3165, 3165, 3176, 3176, 3176, 3176, 3189, 3189, 3192, 3192, 3203, 3203, 3203, 3203, 3517, 3517, 3536, 3536]}, "dispersion_cm-1": {"(ζ, 0, 0)": {"ζ = 0": [0, 0, 0, 42, 44, 51, 53, 58, 66, 77, 82, 83, 87, 87, 89, 90, 95, "…", 3203, 3203, 3203, 3510, 3510, 3537, 3541], "ζ = 1/2*": [15, 22, 34, 37, 48, 50, 52, 60, 68, 69, 74, 77, 87, 89, 91, "…", 3203, 3203, 3510, 3510, 3537, 3540], "ζ = 1": [30, 33, 35, 37, 49, 52, 56, 56, 59, 64, 74, 78, 80, 81, 94, "…", 3203, 3203, 3203, 3511, 3511, 3537, 3538]}, "(0, ζ, 0)": {"ζ = 0": [0, 0, 0, 42, 44, 51, 53, 58, 66, 77, 82, 83, 87, 87, 89, 90, 95, 99, "…", 3203, 3203, 3203, 3510, 3521, 3536, 3541], "ζ = 1/2*": [34, 37, 45, 49, 61, 65, 67, 73, 76, 81, 82, 83, 87, 92, 93, "…", 3203, 3516, 3518, 3535, 3536], "ζ = 1": [30, 33, 35, 37, 49, 52, 56, 56, 59, 64, 74, 78, 80, 81, 94, "…", 3203, 3203, 3203, 3511, 3511, 3537, 3538]}, "(0, 0, ζ)": {"ζ = 0": [0, 0, 0, 42, 44, 51, 53, 58, 66, 77, 82, 83, 87, 87, 89, 90, 95, 99, "…", 3203, 3203, 3203, 3510, 3510, 3541, 3543], "ζ = 1/4*": [11, 15, 19, 33, 44, 48, 51, 61, 68, 76, 82, 84, 85, 89, 90, "…", 3203, 3203, 3510, 3510, 3541, 3542], "ζ = 1/2": [20, 20, 31, 31, 37, 37, 58, 58, 72, 72, 83, 83, 89, 89, 90, 90, 94, 94, 102, 102, 107, 107, 120, 120, 128, 128, 135, 135, 144, 144, "…", 3192, 3192, 3203, 3203, 3203, 3203, 3510, 3510, 3541, 3541]}}, "density_of_states": {"bin_width_cm-1": 200, "percent_of_modes": [19, 10, 9, 11, 11, 9, 7, 10, 3, 0, 0, 0, 0, 0, 0, 9, 2, 2]}, "mean_frequency_cm-1": 1046, "mean_frequency_by_element_cm-1": {"N": 707, "H": 1666, "Mn": 178, "C": 852, "O": 455, "S": 312}, "debye_temperature_of_the_mean_frequency_K": 2006, "widest_gap_cm-1": 1333, "branch_groups": [{"branches": 42, "range_cm-1": [0, 190], "kinetic_energy_percent": {"C": 35, "O": 34, "S": 13}}, {"branches": 8, "range_cm-1": [197, 233], "kinetic_energy_percent": {"C": 32, "Mn": 26, "O": 14, "N": 12}}, {"branches": 4, "range_cm-1": [241, 255], "kinetic_energy_percent": {"C": 47, "H": 20, "S": 11, "O": 11}}, {"branches": 4, "range_cm-1": [275, 293], "kinetic_energy_percent": {"C": 35, "O": 35, "Mn": 14}}, {"branches": 6, "range_cm-1": [342, 360], "kinetic_energy_percent": {"O": 41, "C": 33, "H": 15}}, {"branches": 4, "range_cm-1": [396, 410], "kinetic_energy_percent": {"C": 69, "H": 30}}, {"branches": 4, "range_cm-1": [437, 444], "kinetic_energy_percent": {"S": 44, "C": 27, "N": 14}}, {"branches": 4, "range_cm-1": [469, 476], "kinetic_energy_percent": {"S": 41, "O": 38, "C": 16}}, {"branches": 4, "range_cm-1": [498, 507], "kinetic_energy_percent": {"C": 56, "H": 23, "N": 19}}, {"branches": 2, "range_cm-1": [535, 548], "kinetic_energy_percent": {"H": 89}}, {"branches": 4, "range_cm-1": [586, 590], "kinetic_energy_percent": {"C": 47, "H": 30, "O": 20}}, {"branches": 2, "range_cm-1": [651, 654], "kinetic_energy_percent": {"H": 95}}, {"branches": 4, "range_cm-1": [672, 679], "kinetic_energy_percent": {"C": 87}}, {"branches": 14, "range_cm-1": [706, 747], "kinetic_energy_percent": {"C": 51, "H": 23, "O": 13, "N": 10}}, {"branches": 4, "range_cm-1": [793, 796], "kinetic_energy_percent": {"C": 61, "S": 17, "H": 15}}, {"branches": 4, "range_cm-1": [813, 827], "kinetic_energy_percent": {"H": 70, "C": 27}}, {"branches": 4, "range_cm-1": [855, 873], "kinetic_energy_percent": {"H": 79, "C": 21}}, {"branches": 4, "range_cm-1": [909, 916], "kinetic_energy_percent": {"C": 52, "H": 39}}, {"branches": 4, "range_cm-1": [941, 946], "kinetic_energy_percent": {"O": 48, "C": 41, "H": 10}}, {"branches": 4, "range_cm-1": [971, 982], "kinetic_energy_percent": {"H": 76, "C": 23}}, {"branches": 4, "range_cm-1": [991, 998], "kinetic_energy_percent": {"H": 68, "C": 31}}, {"branches": 4, "range_cm-1": [1020, 1027], "kinetic_energy_percent": {"C": 55, "N": 38}}, {"branches": 4, "range_cm-1": [1080, 1090], "kinetic_energy_percent": {"C": 48, "H": 45}}, {"branches": 8, "range_cm-1": [1118, 1137], "kinetic_energy_percent": {"C": 55, "H": 38}}, {"branches": 4, "range_cm-1": [1182, 1188], "kinetic_energy_percent": {"H": 88}}, {"branches": 8, "range_cm-1": [1237, 1256], "kinetic_energy_percent": {"H": 75, "C": 23}}, {"branches": 4, "range_cm-1": [1302, 1306], "kinetic_energy_percent": {"C": 64, "N": 18, "H": 17}}, {"branches": 4, "range_cm-1": [1347, 1353], "kinetic_energy_percent": {"H": 66, "C": 19, "N": 14}}, {"branches": 4, "range_cm-1": [1410, 1418], "kinetic_energy_percent": {"H": 77, "C": 17}}, {"branches": 8, "range_cm-1": [1427, 1449], "kinetic_energy_percent": {"C": 54, "H": 28, "O": 16}}, {"branches": 4, "range_cm-1": [1497, 1505], "kinetic_energy_percent": {"C": 49, "H": 46}}, {"branches": 4, "range_cm-1": [1549, 1552], "kinetic_energy_percent": {"C": 76, "N": 15}}, {"branches": 4, "range_cm-1": [1580, 1605], "kinetic_energy_percent": {"C": 66, "O": 25}}, {"branches": 4, "range_cm-1": [1613, 1627], "kinetic_energy_percent": {"C": 82, "H": 13}}, {"branches": 2, "range_cm-1": [1666, 1673], "kinetic_energy_percent": {"H": 82, "O": 10}}, {"branches": 4, "range_cm-1": [3006, 3012], "kinetic_energy_percent": {"H": 94}}, {"branches": 4, "range_cm-1": [3078, 3078], "kinetic_energy_percent": {"H": 91}}, {"branches": 4, "range_cm-1": [3165, 3165], "kinetic_energy_percent": {"H": 92}}, {"branches": 4, "range_cm-1": [3175, 3177], "kinetic_energy_percent": {"H": 92}}, {"branches": 4, "range_cm-1": [3189, 3192], "kinetic_energy_percent": {"H": 91}}, {"branches": 4, "range_cm-1": [3203, 3203], "kinetic_energy_percent": {"H": 92}}, {"branches": 2, "range_cm-1": [3510, 3521], "kinetic_energy_percent": {"H": 96}}, {"branches": 2, "range_cm-1": [3535, 3546], "kinetic_energy_percent": {"H": 92}}], "zero_point_energy_meV_per_atom": 194.5, "vibrational_free_energy_meV_per_atom": {"50 K": 194, "100 K": 193, "200 K": 187, "298 K": 177, "600 K": 126, "1000 K": 19}, "vibrational_entropy_J_per_K_mol_atoms": {"50 K": 1.4, "100 K": 3.8, "200 K": 8.0, "298 K": 11.5, "600 K": 20.8, "1000 K": 30.1}, "isochoric_heat_capacity_J_per_K_mol_atoms": {"50 K": 2.3, "100 K": 4.6, "200 K": 7.7, "298 K": 10.3, "600 K": 16.2, "1000 K": 20.0}, "isochoric_specific_heat_at_298_K_J_per_g_K": 0.96, "mean_on_site_force_constant_N_per_m": {"N": 615, "H": 233, "Mn": 132, "C": 779, "O": 439, "S": 305}, "rms_displacement_along_one_axis_at_298_K_Å": null, "rms_displacement_along_one_axis_at_0_K_Å": null, "rms_displacement_by_axis_at_298_K_Å": null}, "structure": {"cell": {"a": 15.68, "b": 6.307, "c": 15.436, "beta": 93.2}, "sites": [["N", "8f", 0.1342, 0.0135, 0.3078], ["H", "8f", 0.0159, 0.4724, 0.2039], ["H", "8f", 0.0323, 0.2094, 0.4733], ["H", "8f", 0.1365, 0.1146, 0.4982], ["H", "8f", 0.1277, 0.305, 0.837], ["H", "8f", 0.1547, 0.3298, 0.2838], ["H", "8f", 0.2086, 0.1482, 0.6321], ["H", "8f", 0.2341, 0.1844, 0.077], ["Mn", "4e", 0, 0.0274, 0.25], ["C", "8f", 0.0557, 0.1322, 0.6066], ["C", "8f", 0.0862, 0.2162, 0.5216], ["C", "8f", 0.1666, 0.8365, 0.3452], ["C", "8f", 0.1813, 0.1902, 0.3162], ["C", "8f", 0.2098, 0.4808, 0.5935], ["C", "8f", 0.2433, 0.1686, 0.8936], ["C", "8f", 0.2417, 0.2986, 0.6358], ["O", "4e", 0, 0.3764, 0.25], ["O", "8f", 0.0277, 0.257, 0.662], ["O", "8f", 0.0582, 0.0654, 0.1181], ["S", "8f", 0.1184, 0.4888, 0.5244]], "relaxed_in": "r²SCAN+rVV10", "starting_structure": "a measured one from the Crystallography Open Database"}, "ground_state": {"method": "r²SCAN+rVV10", "program": "dft", "energy_above_hull_meV_per_atom": 196, "magnetic_order": "ferromagnetic", "kind_of_order_is_decided_in_this_method": false}, "notes_on_the_results": {"notes": ["The mode of 21 cm⁻¹ at q = (0, 0, 1/2) is within the calculation's noise of zero, and so might be imaginary.", "The zone's boundary is listed only where a wave doubles the cell. The softest mode there has 41% of its kinetic energy on C, 20% on O, 15% on S and 14% on Mn, and moves the atoms mostly along b.", "A mode at Γ or on the zone's boundary is too soft, beside the calculation's noise, to be sure of its frequency or that it's real, so the displacements are unsettled and may be far off, and the sums at 50 to 200 K are less sure than the rest.", "The forces are those of its calculated ferromagnetic order at 0 K.", "The remaining notes are on the crystal's structure and ground state.", "The magnetic order is undecided, since the lowest states are too close to rank with confidence.", "The gap depends on the order: in r²SCAN+rVV10 and on the same k-points, another state, with opposed spins and no net moment, has a gap that is 0.06 eV wider."]}, "run_times": {"this_property": ["r²SCAN+rVV10 single point, 519 runs (spin-polarised): from 32 s (76 atoms, 40 k-points) to 6.1 min (152 atoms, 20 k-points) on 16 vCPUs, summing to 22 h.", "PBEsol+U single point (76 atoms, 15 k-points, spin-polarised): 18 s on 16 vCPUs (Intel Xeon).", "PBEsol+U relaxation, 2 runs (76 atoms, spin-polarised): 33 s (15 k-points, 14 steps) and 83 s (48 k-points, 2 steps) on 16 vCPUs.", "PBEsol+U single point with band energies, 2 runs (76 atoms, 48 k-points, spin-polarised): 44 s (bands at 10 k-points) and 71 s (bands at 38 k-points) on 16 vCPUs (Intel Xeon).", "PBEsol+U DFPT permittivity and Born charges with their ground state (76 atoms, 24 k-points, further k-points of its own for the field's response, spin-polarised): 8.5 min on 16 vCPUs (Intel Xeon).", "phonopy, phonon spectrum and thermal properties from given force constants (76 atoms): 87 s on 4 vCPUs (Intel Xeon).", "phonopy, phonon density of states from given force constants (76 atoms): 10 s on 4 vCPUs (Intel Xeon).", "phonopy, phonon dispersion from given force constants (76 atoms): 6 s on 4 vCPUs (Intel Xeon).", "Together these used 359 vCPU-hours."]}}